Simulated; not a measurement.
{"material": "amorphous SiO₂/largely crystalline HfO₂ with an oxide layer of 75% La and 25% Sm", "family": "dipole layers between amorphous silica and largely crystalline hafnia", "design": {"dopant": "La", "codopant": "Sm", "share": 25}, "added_cations_1e14_per_cm2": {"La": 5.44, "Sm": 1.81}, "method": "Learned potentials made this structure. NEP89 quenched the two films, and PET-MAD relaxed them, and then, with every mass set to 25 u, melted the middle of the stack at 5000 K, held it at 3200 K for 4.5 ps, cooled it to 1400 K in 9 ps and then to 100 K, and relaxed it. r²SCAN in our DFT code at 500 eV (PAW, Γ point, dipole correction) then relaxed it for up to 12 steps, towards 0.12 eV/Å. Atoms tagged 0 stayed where the potentials put them, and those tagged 2 moved as one body. The undoped stacks' and crystalline oxides' values were calculated beforehand in our DFT code, with the same PAW files. A threshold shift is the vacuum step of a blank, which is the same stack with a layer of HfO₂, less this stack's. The learned potential is poor for open 4f shells, so it melted Y in place of Sm, and only the DFT relaxation tells the two apart. There Sm is trivalent, with its 4f electrons held in the core, so their levels are left out of the gap.", "check_against_measurements": "This method missed its check: for six elements, differences between mean shifts were 0.32 V off, where 0.25 was allowed and predicting no change gives 0.44. That supports a large change's direction, and not its size. The other quantities are unchecked. No measured shift was compared for Sm.", "limits": "There is no silicon channel, gate metal or fixed charge, and the layer was put at the interface by hand. The potentials have no explicit long-range electrostatics. PET-MAD's energies favour large dipoles more than r²SCAN's do, so it probably exaggerates differences between layers. The slab's free faces can set its gap. The melt's height is fixed by an assumed volume for each oxide, which the added thickness mostly repeats.", "note": "This is one small glass. Its step scatters from glass to glass by 0.6 to 1.2 V, depending on the layer, so only the mean of many is a prediction. A state's shares are as our DFT code divides it among the atoms, and another division would give other shares.", "caution": "Some of these results are doubtful; see the notes after them.", "zero_of_the_shifts": "The blank only adds HfO₂ to HfO₂, which should shift nothing, yet its vacuum step lies 0.26 ± 0.05 V from that of the stack with no layer, for an unknown cause. So the zero of these shifts is unsure by about that much, and those from the blank were mostly more negative than the measured ones.", "threshold_shift_of_all_cells_V": {"mean": -0.629, "standard_error": 0.072, "cells": 127, "mean_from_the_stack_with_no_layer": -0.373}, "r2SCAN": {"vacuum_step_hafnia_less_silica_eV": -1.185, "slab_gap_eV": 4.224, "highest_filled_state_shares": {"Si": 0.0, "O": 0.95, "Hf": 0.04, "La": 0.01, "Sm": 0.01}, "lowest_empty_state_shares": {"Si": 0.02, "O": 0.43, "Hf": 0.18, "La": 0.34, "Sm": 0.03}, "threshold_shift_V": -0.593, "largest_force_left_eV_per_angstrom": 0.119, "dopants": {"La": {"effective_coordination_number": 5.96, "oxygen_bond_angstrom": 2.448, "share_of_its_oxygens_on_Si": 0.22, "share_of_its_oxygens_on_Hf": 0.85}, "Sm": {"effective_coordination_number": 5.47, "oxygen_bond_angstrom": 2.321, "share_of_its_oxygens_on_Si": 0.25, "share_of_its_oxygens_on_Hf": 0.83}}, "Si_O_Si_bridges": 42, "oxygens_on_one_Si": 12, "O_O_bonds": 0}, "structure_from_the_learned_potentials": {"cell_angstrom": [10.5, 10.5, 29.0], "elements": "Si O O Si O O O O O O O O O O Si O O O O Si O Si O Si O O O Si O O Si O Si Si O O O O O Si O O Si Si Si Si Si O O O O O O Si Si O O O Si Si Si Si O O O O O O Si Si O O O O O Hf O O Hf Hf O O O Hf Hf O Hf O Hf O O Hf O O O O O O O O O O Hf Hf O Hf O Hf Hf Hf O O Hf O O O O O O O O Hf O O O O O O Hf O O Hf O Hf Hf O Hf O Hf Hf Hf O O O La La O O O O Sm La Sm O O O O O O O O La La La", "tags": "01100000110010110111111101010010011001101110101111100110110000110000011012222112121222122211122222122121112111112111221112112121122211112221212211111111111111111111", "positions_angstrom": [[5.218, 5.362, 7.898], [10.088, 7.281, 12.275], [7.928, 3.799, 9.064], [4.324, 3.213, 6.009], [1.137, 1.319, 5.825], [6.629, 0.207, 6.028], [0.399, 10.289, 7.979], [4.559, 6.758, 7.339], [2.517, 4.412, 9.69], [2.861, 7.742, 12.495], [2.836, 3.386, 5.368], [2.194, 7.564, 6.555], [0.782, 8.665, 10.088], [7.838, 1.337, 8.145], [1.512, 3.217, 9.248], [9.14, 5.779, 10.222], [4.456, 1.588, 6.138], [8.781, 9.131, 9.276], [3.742, 5.353, 11.801], [8.859, 1.404, 14.739], [5.08, 5.233, 9.525], [4.631, 9.702, 9.302], [1.161, 2.714, 12.622], [5.011, 1.56, 11.016], [0.028, 6.51, 5.407], [7.716, 2.098, 15.675], [10.154, 7.907, 7.56], [8.783, 6.582, 11.59], [5.563, 3.87, 5.133], [4.366, 4.037, 7.432], [8.922, 0.854, 11.732], [4.326, 9.26, 6.187], [7.028, 4.199, 5.835], [9.276, 4.713, 8.99], [7.647, 7.639, 11.18], [3.38, 8.829, 8.551], [7.637, 2.713, 6.043], [6.011, 8.958, 9.814], [0.514, 9.194, 13.863], [1.472, 2.885, 6.104], [2.892, 5.73, 14.267], [7.866, 10.164, 11.467], [3.676, 6.425, 13.015], [0.607, 7.782, 6.237], [3.931, 4.493, 10.461], [0.201, 0.11, 6.358], [7.567, 9.006, 10.342], [4.218, 2.969, 10.93], [8.981, 10.364, 15.21], [7.966, 5.805, 12.85], [2.355, 0.282, 12.387], [1.792, 2.91, 7.695], [9.182, 0.542, 6.046], [6.629, 5.912, 13.893], [7.714, 2.249, 9.452], [9.522, 5.233, 7.456], [6.322, 1.886, 10.145], [1.649, 1.884, 10.181], [10.381, 8.952, 8.792], [7.81, 1.194, 6.543], [5.103, 0.162, 6.58], [3.623, 8.076, 7.126], [0.023, 3.789, 9.382], [8.851, 1.926, 10.55], [5.194, 0.178, 8.187], [0.514, 9.245, 5.523], [6.644, 5.122, 7.13], [0.252, 3.848, 5.631], [9.777, 5.136, 5.869], [1.353, 1.424, 11.72], [8.595, 1.554, 13.152], [8.309, 4.967, 5.147], [8.494, 5.282, 17.676], [5.419, 8.374, 22.042], [5.42, 5.655, 21.858], [1.922, 6.91, 23.439], [1.921, 5.656, 21.858], [3.39, 1.633, 19.862], [8.908, 5.438, 19.714], [5.417, 1.654, 23.431], [7.167, 9.522, 20.244], [3.667, 0.361, 23.796], [3.707, 9.381, 20.278], [7.168, 9.492, 22.328], [0.169, 4.247, 22.345], [1.916, 3.13, 22.049], [5.554, 8.603, 19.574], [7.165, 2.802, 23.865], [8.916, 1.654, 23.434], [8.918, 3.133, 22.052], [5.221, 3.134, 18.566], [1.232, 8.82, 12.076], [3.485, 7.619, 16.548], [7.168, 8.056, 23.861], [1.912, 0.406, 21.844], [8.923, 5.661, 21.864], [8.915, 0.408, 21.845], [1.921, 8.376, 22.041], [6.41, 4.453, 14.551], [0.166, 2.801, 23.867], [5.417, 0.404, 21.844], [7.178, 4.356, 20.253], [3.668, 4.244, 22.338], [2.059, 0.09, 19.588], [10.472, 4.301, 20.159], [5.433, 5.142, 19.481], [3.67, 8.058, 23.86], [4.001, 9.533, 16.762], [4.014, 0.619, 13.965], [2.05, 6.317, 16.374], [5.285, 6.673, 13.384], [3.617, 4.531, 20.236], [5.42, 6.908, 23.44], [5.296, 1.177, 12.546], [10.021, 7.068, 19.64], [1.692, 5.849, 18.252], [7.165, 0.36, 23.8], [3.672, 5.613, 23.812], [7.524, 1.484, 19.143], [2.555, 0.284, 17.534], [5.244, 0.207, 15.579], [3.67, 9.493, 22.324], [0.595, 1.649, 19.397], [5.58, 5.409, 17.414], [7.17, 5.613, 23.818], [6.959, 6.823, 19.332], [8.92, 8.379, 22.05], [0.085, 9.73, 20.239], [9.31, 0.839, 19.797], [5.419, 3.129, 22.046], [0.177, 5.614, 23.821], [1.915, 1.654, 23.432], [0.65, 7.992, 16.456], [5.391, 1.546, 19.739], [7.03, 6.843, 17.289], [5.206, 0.049, 18.473], [0.17, 9.495, 22.326], [0.164, 0.36, 23.801], [8.922, 6.911, 23.446], [10.279, 8.467, 18.331], [7.168, 4.247, 22.343], [1.751, 8.692, 18.747], [3.666, 2.802, 23.861], [0.174, 8.057, 23.86], [1.972, 3.525, 18.947], [8.724, 4.263, 15.678], [7.331, 6.719, 15.16], [4.409, 6.928, 19.552], [2.931, 9.795, 15.032], [0.004, 0.388, 11.698], [2.314, 6.96, 19.973], [7.348, 10.491, 17.105], [1.657, 3.773, 14.405], [9.574, 10.398, 18.004], [8.57, 8.165, 17.089], [5.838, 8.485, 17.488], [2.65, 4.217, 16.478], [0.244, 5.422, 15.248], [3.312, 2.265, 14.659], [10.243, 2.262, 15.148], [4.177, 0.254, 10.44], [0.929, 0.047, 15.793], [9.582, 7.708, 14.743], [4.871, 3.505, 16.206]]}, "structure_after_r2SCAN": {"cell_angstrom": [10.5, 10.5, 29.0], "elements": "Si O O Si O O O O O O O O O O Si O O O O Si O Si O Si O O O Si O O Si O Si Si O O O O O Si O O Si Si Si Si Si O O O O O O Si Si O O O Si Si Si Si O O O O O O Si Si O O O O O Hf O O Hf Hf O O O Hf Hf O Hf O Hf O O Hf O O O O O O O O O O Hf Hf O Hf O Hf Hf Hf O O Hf O O O O O O O O Hf O O O O O O Hf O O Hf O Hf Hf O Hf O Hf Hf Hf O O O La La O O O O Sm La Sm O O O O O O O O La La La", "tags": "01100000110010110111111101010010011001101110101111100110110000110000011012222112121222122211122222122121112111112111221112112121122211112221212211111111111111111111", "positions_angstrom": [[5.218, 5.362, 7.898], [10.059, 7.239, 12.222], [7.9, 3.807, 9.054], [4.324, 3.213, 6.009], [1.137, 1.319, 5.825], [6.629, 0.207, 6.028], [0.399, 10.289, 7.979], [4.559, 6.758, 7.339], [2.479, 4.374, 9.697], [2.858, 7.732, 12.437], [2.836, 3.386, 5.368], [2.194, 7.564, 6.555], [0.797, 8.622, 10.055], [7.838, 1.337, 8.145], [1.485, 3.177, 9.241], [9.145, 5.779, 10.17], [4.456, 1.588, 6.138], [8.785, 9.127, 9.27], [3.676, 5.298, 11.792], [8.731, 1.365, 14.651], [5.048, 5.227, 9.522], [4.631, 9.691, 9.291], [1.026, 2.625, 12.471], [5.012, 1.549, 11.008], [0.028, 6.51, 5.407], [7.586, 2.048, 15.586], [10.154, 7.907, 7.56], [8.755, 6.549, 11.537], [5.563, 3.87, 5.133], [4.366, 4.037, 7.432], [8.875, 0.827, 11.671], [4.326, 9.26, 6.187], [7.028, 4.199, 5.835], [9.268, 4.686, 8.972], [7.63, 7.619, 11.14], [3.38, 8.829, 8.551], [7.637, 2.713, 6.043], [6.002, 8.914, 9.76], [0.45, 9.161, 13.798], [1.472, 2.885, 6.104], [2.845, 5.748, 14.22], [7.795, 10.154, 11.421], [3.642, 6.411, 12.967], [0.607, 7.782, 6.237], [3.903, 4.463, 10.443], [0.201, 0.11, 6.358], [7.546, 8.984, 10.302], [4.2, 2.943, 10.904], [8.845, 10.311, 15.07], [7.913, 5.749, 12.757], [2.296, 0.209, 12.293], [1.792, 2.91, 7.695], [9.182, 0.542, 6.046], [6.566, 5.825, 13.777], [7.7, 2.256, 9.44], [9.522, 5.233, 7.456], [6.316, 1.888, 10.139], [1.631, 1.794, 10.09], [10.381, 8.952, 8.792], [7.81, 1.194, 6.543], [5.103, 0.162, 6.58], [3.623, 8.076, 7.126], [-0.005, 3.743, 9.372], [8.853, 1.914, 10.505], [5.194, 0.178, 8.187], [0.514, 9.245, 5.523], [6.644, 5.122, 7.13], [0.252, 3.848, 5.631], [9.777, 5.136, 5.869], [1.285, 1.326, 11.612], [8.513, 1.552, 13.064], [8.309, 4.967, 5.147], [8.425, 5.296, 17.546], [5.277, 8.344, 21.898], [5.278, 5.625, 21.714], [1.78, 6.88, 23.295], [1.779, 5.626, 21.714], [3.275, 1.587, 19.776], [8.799, 5.44, 19.588], [5.275, 1.624, 23.287], [7.042, 9.472, 20.096], [3.525, 0.331, 23.652], [3.529, 9.291, 20.125], [7.026, 9.462, 22.184], [0.027, 4.217, 22.201], [1.774, 3.099, 21.905], [5.42, 8.556, 19.449], [7.024, 2.771, 23.721], [8.774, 1.624, 23.29], [8.777, 3.102, 21.908], [5.064, 3.082, 18.435], [1.195, 8.76, 12.046], [3.275, 7.613, 16.501], [7.026, 8.026, 23.717], [1.77, 0.376, 21.7], [8.781, 5.63, 21.72], [8.774, 0.377, 21.701], [1.779, 8.346, 21.897], [6.302, 4.359, 14.372], [0.025, 2.771, 23.723], [5.275, 0.373, 21.7], [7.064, 4.322, 20.107], [3.527, 4.214, 22.194], [1.913, 0.093, 19.455], [10.345, 4.286, 20.023], [5.322, 5.087, 19.329], [3.528, 8.028, 23.716], [3.858, 9.51, 16.684], [3.934, 0.544, 13.873], [1.871, 6.295, 16.25], [5.253, 6.654, 13.298], [3.501, 4.505, 20.098], [5.278, 6.878, 23.296], [5.278, 1.172, 12.54], [9.9, 7.073, 19.516], [1.468, 5.799, 18.095], [7.024, 0.33, 23.656], [3.53, 5.583, 23.668], [7.381, 1.456, 19.035], [2.459, 0.361, 17.414], [5.142, 0.154, 15.492], [3.528, 9.462, 22.18], [0.47, 1.648, 19.278], [5.523, 5.333, 17.261], [7.028, 5.583, 23.674], [6.849, 6.781, 19.204], [8.778, 8.349, 21.906], [-0.072, 9.717, 20.1], [9.183, 0.846, 19.666], [5.277, 3.098, 21.902], [0.035, 5.584, 23.677], [1.774, 1.624, 23.288], [0.448, 7.952, 16.346], [5.269, 1.512, 19.636], [6.905, 6.816, 17.179], [5.07, 0.003, 18.378], [0.029, 9.464, 22.182], [0.022, 0.329, 23.657], [8.78, 6.881, 23.302], [10.089, 8.475, 18.196], [7.027, 4.216, 22.199], [1.572, 8.762, 18.53], [3.525, 2.772, 23.717], [0.032, 8.027, 23.716], [1.885, 3.5, 18.808], [8.61, 4.236, 15.579], [7.256, 6.587, 15.075], [4.324, 6.87, 19.347], [2.823, 9.754, 14.946], [-0.067, 0.297, 11.62], [2.184, 6.983, 19.808], [7.194, 10.459, 16.999], [1.561, 3.759, 14.247], [9.446, 10.429, 17.867], [8.388, 8.197, 16.97], [5.683, 8.436, 17.349], [2.553, 4.176, 16.378], [0.106, 5.418, 15.117], [3.212, 2.178, 14.555], [10.12, 2.206, 15.068], [4.196, 0.232, 10.439], [0.822, 0.045, 15.704], [9.417, 7.736, 14.638], [4.758, 3.441, 16.072]]}, "notes_on_the_results": {"known_limit": "Where our DFT code holds a lanthanide's 4f shell in the core, it uses pslibrary's PAW files with an added f projector. That projector was set by agreement with VASP, so a repeat in VASP isn't wholly independent. "}, "run_times": ["melt and quench of 2 cells with the learned potential PET-MAD, 64 runs (164 atoms): 2,258 to 6,462 s each on 4 vCPUs (AMD EPYC, Intel Xeon).", "r²SCAN relaxation in our DFT code, 128 runs (164 atoms): 135 to 974 s each on 16 vCPUs (AMD EPYC, Intel Xeon).", "HSE06 single point in our DFT code, 4 runs (164 atoms): 419 to 680 s each on 16 vCPUs (AMD EPYC, Intel Xeon)."]}